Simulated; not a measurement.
{"formula": "Y4ZnTe3", "space_group": "Cmmm", "property": "relaxed structure and formation energy", "method": {"name": "r²SCAN+rVV10", "program": "dft", "known_error": "On compounds with a large volume per atom in our tests, it missed measured formation enthalpies by 0.06 eV per atom and volumes by 1.7% on average. Its competing phases and elements may have used one too. Put on one zero, their energies agreed within 0.13 meV per atom in nine of ten, but about one magnetic run in fifty ended in another state."}, "notes": ["A learned potential took the relaxation's first steps, and DFT finished it. No distortion of lower symmetry was looked for, except any that an order of spins or orbitals brings, so the crystal may be unstable against one.", "The values with spin–orbit coupling rest on a further run, with no atom moved. All the others leave it out.", "The hull is built from a list of measured and predicted phases of these elements, in the same method. Most of those were relaxed by a learned potential and then loosely by DFT, which in a few left the potential's cell as it was.", "In our tests the cohesive energies of 22 transition metals missed by 0.4 eV per atom on average, and a compound carries its elements' errors in proportion.", "The states at the Fermi level are averaged over about 0.1 eV.", "A label such as Y1 counts that element's sites, in the structure's order.", "The formation energy is relative to hcp Y (ferromagnetic in r²SCAN+rVV10, unlike the real metal; the moments lower that metal by about 40 meV per Y atom), hcp Zn and trigonal Te.", "Our list of phases has no other structure of this formula, so none was compared."], "values": {"formation_energy_eV_per_atom": -1.281, "energy_above_hull_meV_per_atom": 27, "cohesive_energy_eV_per_atom": 4.6, "band_gap_eV": 0.0, "states_at_fermi_level_per_eV_per_atom": 0.33, "unenhanced_sommerfeld_coefficient_mJ_per_K2_per_mol_of_atoms": 0.78, "density_g_per_cm3": 5.92, "volume_Å3_per_atom": 28.19, "magnetic_order": "none", "formation_energy_with_spin_orbit_eV_per_atom": -1.275, "band_gap_with_spin_orbit_eV": 0.0, "states_at_fermi_level_with_spin_orbit_per_eV_per_atom": 0.33, "dimensions_of_bonding": 3, "is_polar": false, "nearest_neighbours_Å": {"Y–Zn": 2.87, "Y–Te": 3.05}, "neighbours": {"Y1": "2 Zn at 2.91 Å and 4 Te (2 at 3.05 and 2 at 3.18 Å)", "Y2": "1 Zn at 2.87 Å and 5 Te (4 at 3.05 and 1 at 3.23 Å)", "Zn": "6 Y (2 at 2.87 and 4 at 2.91 Å) [octahedron]", "Te1": "6 Y (4 at 3.18 and 2 at 3.23 Å)", "Te2": "6 Y at 3.05 Å"}, "lowest_mixture_of_other_formulas": [{"formula": "Y6ZnTe5", "space_group": "C2/m", "share_of_atoms": 0.9, "formation_energy_eV_per_atom": -1.411, "structure_is_from": "Alexandria"}, {"formula": "YZn", "space_group": "Pm-3m", "share_of_atoms": 0.1, "formation_energy_eV_per_atom": -0.383, "structure_is_from": "the Materials Project"}], "energy_above_that_mixture_meV_per_atom": 27}, "structure": {"cell": {"a": 8.854, "b": 12.197, "c": 4.176}, "sites": [["Y", "4g", 0.2705, 0, 0], ["Y", "4j", 0, 0.2645, 0.5], ["Zn", "2c", 0.5, 0, 0.5], ["Te", "2d", 0, 0, 0.5], ["Te", "4e", 0.25, 0.25, 0]], "relaxed_in": "r²SCAN+rVV10", "before_relaxation": {"source": "a calculated one from the Alexandria database", "space_group": "Cmmm", "cell": {"a": 8.902, "b": 12.253, "c": 4.203}, "sites": [["Y", "4g", 0.2689, 0, 0], ["Y", "4j", 0, 0.2629, 0.5], ["Zn", "2c", 0.5, 0, 0.5], ["Te", "2d", 0, 0, 0.5], ["Te", "4e", 0.25, 0.25, 0]]}}, "notes_on_the_results": {"notes": ["Through its 4 Te, Y1 shares edges with 5 Y, and corners with 10 Y (Y–Te–Y 82 to 180°). Through its 5 Te, Y2 shares edges with 8 Y, and corners with 9 Y (Y–Te–Y 84 to 180°). That count leaves out Zn.", "The relaxed crystal is itself among the listed phases, one from Alexandria.", "No lower state came from starting with parallel spins."]}, "run_times": {"relaxation_and_ground_state": ["The learned potential PET-MAD, first guess at the structure, which DFT may not use (8 atoms): 17 s on 4 vCPUs (AMD EPYC).", "r²SCAN+rVV10 single point, 5 runs (8 atoms): from 11 s (144 k-points, light settings) to 25 s (54 k-points, spin-polarised) on 4 vCPUs (AMD EPYC), summing to 92 s.", "r²SCAN+rVV10 relaxation (8 atoms, 168 k-points, 5 steps): 12 s on 16 vCPUs (AMD EPYC).", "r²SCAN+rVV10 single point with band energies (8 atoms, 224 k-points, bands at 183 k-points): 13 s on 16 vCPUs (AMD EPYC).", "r²SCAN+rVV10 single point with density of states (8 atoms, 105 k-points, 840-point k-mesh for the density of states): 12 s on 16 vCPUs (AMD EPYC).", "r²SCAN+rVV10+SOC single point with density of states (8 atoms, 105 k-points, 840-point k-mesh for the density of states): 22 s on 16 vCPUs (AMD EPYC).", "Together these used 23 vCPU-minutes."]}}